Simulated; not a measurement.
{"formula": "BaNi2Cu", "space_group": "R-3m", "property": "electric field gradients and quadrupole couplings", "method": {"name": "r²SCAN", "program": "our DFT code", "known_error": "In our tests on 74 crystals, 83 quadrupole couplings of various elements lay typically 10% from the measured ones, and within 25% four times in five, though small ones can be far off."}, "notes": ["The gradients are for atoms at rest. Vzz is the tensor's principal value of largest size. A coupling is the size of eQVzz/h, for the isotope's tabulated quadrupole moment Q (Stone, IAEA, INDC(NDS)-0833, 2021).", "The gradient at Ni is less sure than the known error says. In our repeats of gradients over 0.3 × 10²¹ V/m² that passed our other checks, our DFT code's and VASP's sizes differed by over a quarter at 17 of 48 sites of Ni and 12 of 44 of Ir, against 4% of all others."], "caution": "Some of these results are doubtful; see the notes after them.", "values": {"sites": {"Ba": {"Vzz_1e21_V_per_m2": -12.8, "asymmetry": 0.0, "isotope": "137Ba", "quadrupole_coupling_size_MHz": 73.0, "highest_NQR_line_MHz": 36.5}, "Ni": {"Vzz_1e21_V_per_m2": 3.05, "asymmetry": 0.0, "isotope": "61Ni", "quadrupole_coupling_size_MHz": 11.9, "highest_NQR_line_MHz": 5.97}, "Cu": {"Vzz_1e21_V_per_m2": 5.08, "asymmetry": 0.0, "Vzz_axis": "along c", "isotope": "63Cu", "quadrupole_coupling_size_MHz": 27.0, "highest_NQR_line_MHz": 13.5}}}, "structure": {"cell": {"a": 4.156, "c": 15.872}, "sites": [["Ba", "3a", 0, 0, 0], ["Ni", "6c", 0, 0, 0.1783], ["Cu", "3b", 0, 0, 0.5]], "relaxed_in": "r²SCAN", "starting_structure": "a calculated one from the Alexandria database"}, "ground_state": {"method": "r²SCAN", "program": "our DFT code", "energy_above_hull_meV_per_atom": 18, "magnetic_order": "none"}, "notes_on_the_results": {"notes": ["By Löwdin's projections, Cu's d orbitals hold 9.73 electrons, and dxy + dx²−y² − (dxz + dyz)/2 − dz² is −0.07, with z along the axis of Vzz. These counts move charge from anions to cations, so they compare only between sites with like neighbours, and to about 0.03 electron. A positive imbalance makes Vzz more positive, but uneven p orbitals, which aren't counted, often outweigh it.", "At Ba and Ni, a coarser mesh of k-points may change the gradient by up to a quarter, or by 0.04 × 10²¹ V/m² where it is small."]}, "run_times": {"this_property": ["Our DFT code, r²SCAN single point with electric field gradients (4 atoms, 15,680 k-points): 27 s on 16 vCPUs (AMD EPYC).", "Our DFT code, r²SCAN single point with electric field gradients (4 atoms, 5,292 k-points): 36 s on 4 vCPUs (AMD EPYC).", "Our DFT code, r²SCAN single point (4 atoms, 2,560 k-points): 23 s on 4 vCPUs (AMD EPYC).", "Together these used 11 vCPU-minutes."]}}